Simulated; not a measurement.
{"formula": "CaMnIn4O8", "space_group": "R3m", "property": "magnetic moments under pressure", "method": {"name": "r²SCAN+U (U = 1.7 eV on Mn), from cells of slightly less and more volume with the shape and atoms relaxed, at 0 K", "program": "dft", "known_error": "In our tests of r²SCAN on three strongly magnetic metals, the net moment's fall with pressure was within 12% of the measured one in two of them, but three times too small in YFe₂, and in 29 crystals whose d ln m/d ln V was 1 or more, another meta-GGA found no magnetic order in half, and typically differed by a factor of two in the rest."}, "notes": ["The remaining notes are on the crystal's structure and ground state.", "r²SCAN+U can choose the wrong magnetic order, or give one to a crystal that really has none."], "caution": "The crystal's structure or ground state is in some doubt; see the notes after the results.", "structure": {"cell": {"a": 6.502, "c": 15.73}, "sites": [["Ca", "3a", 0, 0, 0], ["Mn", "3a", 0, 0, 0.3752], ["In", "3a", 0, 0, 0.7572], ["In", "9b", 0.164, 0.836, 0.2121], ["O", "3a", 0, 0, 0.1397], ["O", "3a", 0, 0, 0.6216], ["O", "9b", 0.1558, 0.8442, 0.4662], ["O", "9b", 0.1845, 0.8155, 0.9555]], "relaxed_in": "r²SCAN+U (U = 1.7 eV on Mn)", "starting_structure": "a calculated one from the Alexandria database"}, "values": {"log_moment_slope_with_log_volume": 0.04, "hydrostatic_bulk_modulus_GPa": 142}, "ground_state": {"method": "r²SCAN+U", "program": "dft", "energy_above_hull_meV_per_atom": 54, "magnetic_order": "antiferromagnetic", "kind_of_order_is_decided_in_this_method": false}, "notes_on_the_results": {"notes": ["With 2% less and more volume (steps of 0.02 in ln V), and the shape and atoms relaxed, in the same magnetic order, the pressure changes by +2.97 and −2.71 GPa, which is a bulk modulus of 142 GPa. Each 1% of volume changes a by 0.31% and c by 0.38%.", "The integral of the spin density's size, which is 0.36 μB per atom, changes by −0.09% when squeezed and by +0.08% when stretched, so d ln m/d ln V is 0.04.", "The remaining notes are on the crystal's structure and ground state.", "The magnetic order is undecided, since the lowest states are too close to rank with confidence.", "The crystal comes out as a metal with its U, which suits insulators: a U favours moments, and an order of charges or orbitals that would open a gap can be missed."]}, "run_times": {"this_property": ["r²SCAN+U relaxation in a fixed cell, 7 runs (28 atoms, 240 k-points, spin-polarised): from 86 s (2 steps) to 2.8 min (4 steps) on 16 vCPUs, summing to 15 min."]}}